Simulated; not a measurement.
{"formula": "K2LiEuCl6", "space_group": "Fm-3m", "property": "orbital make-up of the electronic states", "method": {"name": "r²SCAN+rVV10, with Löwdin's projections of the states", "program": "our DFT code", "known_error": "In our tests on 61 crystals, our DFT code and VASP agreed within 0.05 eV on a centre and 1 point on a share nine times in ten, but another choice of orbitals often changes a share by 10 to 60% of itself, and typically moves a centre by 0.1 eV, or by 0.3 for an early metal's d and 0.7 for a metal's p."}, "notes": ["Our DFT code projects the states on free atoms' orbitals, made orthogonal by Löwdin's method, and our own script averages over energy, so counts and shares are approximate.", "A shell's centre is the mean energy of the middle 80% of its filled states, over all its element's atoms, and its marks are the means around their 10% and 90% points. Its count includes its share of the bonds, so a formally empty shell has one too.", "Energies are from the valence-band top, and states are counted down to −12 eV, or −17 for K 3p, Eu 5d and Cl 3p. A shell may have gaps between its marks, so its centre is a mean and needn't be a level. Weight in a distant band can pull a mark far out, and the centre too.", "The shares of the highest filled and the lowest empty state are means over any states that are degenerate with them. Those within 0.3 eV can differ, since a flatter band nearby can outweigh that state.", "The rest of the states lies in shells that aren't named, such as most elements' outer s, or in no orbital, as between the atoms. Most metals' empty p shells aren't projected on, so their neighbours' counts and shares take in part of that weight.", "The d shell of Eu is wide enough to take in part of the neighbours' states, so its weight in the filled states can be too high.", "These states are calculated without spin–orbit coupling, which would split Eu 4f.", "The remaining notes are on the crystal's structure and ground state.", "r²SCAN puts Eu's filled 4f levels too high, which narrows the gap of a compound of divalent Eu or closes it, and its volume can be 5% too small. It also binds trivalent Eu too weakly, by about 0.6 eV for each Eu atom beyond its usual error, in our test against measurement.", "Beside the open 4f shell of trivalent Ce, Eu or Yb, the gap in r²SCAN+rVV10 usually opens at the 4f levels, and was 4 to 8 times too narrow in our tests on five oxides.", "r²SCAN+rVV10 can choose the wrong magnetic order, or give one to a crystal that really has none."], "caution": "The crystal's structure or ground state is in some doubt; see the notes after the results.", "values": {"filled_shells": {"K 3p": {"electrons_per_atom": 6.0, "centre_eV": -11.97, "lower_mark_eV": -12.0, "upper_mark_eV": -11.9}, "Eu 5d": {"electrons_per_atom": 1.9, "centre_eV": null, "lower_mark_eV": null, "upper_mark_eV": -1.3}, "Eu 4f": {"electrons_per_atom": 6.3, "centre_eV": -0.99, "lower_mark_eV": -1.6, "upper_mark_eV": -0.3}, "Cl 3p": {"electrons_per_atom": 5.6, "centre_eV": -1.37, "lower_mark_eV": -2.5, "upper_mark_eV": -0.4}}, "shares_within_0.3_eV_of_the_valence_band_top_percent": {"Cl 3p": 69, "Eu 4f": 30, "the rest": 1}, "shares_within_0.3_eV_of_the_conduction_band_bottom_percent": {"Eu 4f": 79, "Cl 3p": 20, "the rest": 1}, "shares_of_the_highest_filled_state_percent": {"Cl 3p": 62, "Eu 4f": 37, "the rest": 1}, "shares_of_the_lowest_empty_state_percent": {"Eu 4f": 92, "Cl 3p": 7, "the rest": 1}, "other_spins_edge_below_the_valence_band_top_eV": 0.17, "other_spins_edge_above_the_conduction_band_bottom_eV": 4.04, "top_and_bottom_have_opposite_spins": false}, "structure": {"cell": {"a": 10.273}, "sites": [["K", "8c", 0.25, 0.25, 0.25], ["Li", "4a", 0, 0, 0], ["Eu", "4b", 0.5, 0.5, 0.5], ["Cl", "24e", 0.2422, 0, 0]], "relaxed_in": "r²SCAN+rVV10", "starting_structure": "a calculated one from the Materials Project"}, "ground_state": {"method": "r²SCAN+rVV10", "program": "our DFT code", "energy_above_hull_meV_per_atom": 73, "magnetic_order": "ferromagnetic", "kind_of_order_is_decided_in_this_method": false}, "notes_on_the_results": {"notes": ["Part of Eu 5d lies far down, among the s bands, which pull its lower mark down to −13.6 eV, and can pull its centre too, which comes out at −4.24 eV, so neither is given as a value.", "The highest energy at which K 3p holds most of the states is −11.94 eV, and the next band begins 8.65 eV above that.", "The remaining notes are on the crystal's structure and ground state.", "Its Eu has a moment of about 6 μB, which marks it as trivalent, or nearly so. The real trivalent ion has no moment in its ground state, since its orbital moment, which is left out here, cancels its spin. r²SCAN+rVV10 also puts its one empty majority-spin 4f level at or just above the Fermi level, which closes any real gap or makes it far too narrow.", "The magnetic order is undecided, since the lowest states are too close to rank with confidence. The spins lie 7.2 Å or more apart and hardly couple, so they would be paramagnetic at all but the lowest temperatures.", "A distortion to a lower symmetry strains the crystal by up to 1.5% and shifts atoms by up to 0.08 Å, which is averaged out in the structure that is given."]}, "run_times": {"this_property": ["Our DFT code, r²SCAN+rVV10 single point with density of states (10 atoms, 5×5×5 k-mesh, 10×10×10 k-mesh for the density of states, spin-polarised): 60 s on 16 vCPUs (Intel Xeon)."]}}